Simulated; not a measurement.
{"step": "(CH3)3CNH* → (CH3)3CN* + H*", "face": "Mo(321)", "about": "Part of a network of reactions for the thermal atomic layer deposition of Mo on itself. The slab was cut from the crystal at rev-vdW-DF2's lattice (a = 3.149 Å), and is 8.2 Å thick, with its lowest 45% of atoms held. It has narrow (110) terraces, between close-packed steps. In rev-vdW-DF2's tests of this slab with Cl, CO and an adatom, a finer k-mesh than the energies' moved an energy of adsorption by up to 0.02 eV (0.9%), a wider cell (where the site was the same) by 0.010 eV (0.5%), and more held layers by 0.007 eV (0.4%), where the percentages are of those energies' mean size.", "method": "Plane-wave PAW DFT in our DFT code. rev-vdW-DF2 made the structures and vibrations, from starts that learned potentials proposed, and r²SCAN+rVV10, optB88-vdW and RPBE are single points on those structures. optB88-vdW is close kin to rev-vdW-DF2, so their agreement shows little, and RPBE has no dispersion, so it binds large fragments too weakly. A star marks what is adsorbed. Each fragment is alone in its cell on a clean face, where a film that grows is crowded and rough. Energies are electronic, with no zero-point energy unless they say so. The slab is Mo66, with its lowest 30 atoms held, in a cell of 1.11 nm² by 27.5 Å, with a dipole correction. Its k-mesh is 2×2 shifted for structures and 3×3 for energies, which are extrapolated from a Gaussian smearing of 0.2 eV. Each energy had a search for lower electronic states. rev-vdW-DF2's also tested for a magnet, and the other methods have spin only where it found one. Wavenumbers are with the slab held still, so by the reduced mass the stretch of a bond to one of its atoms is too low, by up to about half where that atom is much the lighter. Reactants and products are each at their lowest found, and apart, from runs that aren't among those timed here. Atoms count as bonded within 1.22 times the sum of their covalent radii plus 0.1 Å, and hollows of different stacking aren't told apart.", "search": "The learned potential PET-MAD began 18 scans and 40 guesses with the bonds half made, and refined the lowest, which it also tried at 24 other places. Another learned potential climbed from 32 copies of the lowest tops. DFT tried 4 of the lowest paths, and a lower one may exist. Moves between sites and conformers are taken to be faster than the step. One calculator jumped between all these structures, which is the likely cause of any warning on its trajectory's energy.", "known_errors": ["Against 15 barriers of small molecules on Ru, Rh, Ir and NiAl, derived from measurements (three are those of functionals that match molecular beams, one of them RPBE), the mean absolute error was 0.41 eV (46% of the mean size) in rev-vdW-DF2, 0.50 (55%) in r²SCAN+rVV10, 0.35 (39%) in optB88-vdW and 0.16 (18%) in RPBE. On average rev-vdW-DF2 put the 7 from the gas 0.56 eV (77%) too low, the 5 splittings on the surface 0.29 eV (31%) too low and the 3 recombinations 0.28 eV (22%) too high. In rev-vdW-DF2, 29 differences between them of over 0.2 eV (0.87 on average) were 58% off, and 86% had the right sign. So rev-vdW-DF2 missed our pass mark (0.2 eV and 25%, with differences under 50% off and 85% right in sign). RPBE met it. Trends between faces are barely tested. No measured case had a halogen, a precursor or a large ligand, or was on Mo or a silicide.", "A random 162 steps were searched again on PET-MAD alone, about three times as hard and from another seed. In rev-vdW-DF2 its top was over 0.1 eV lower (about 14% of a typical barrier) in 24, and that much higher in 11. Only 10 of the lower ones were converged saddles that lead to the products, and those were at most 0.5 eV lower.", "As a test of the program alone, VASP made r²SCAN+rVV10 single points on the same structures for 1099 steps of smaller fragments without spin. Its barriers differed from our DFT code's by a mean 0.004 eV (0.6% of their mean size), and by at most 0.03."], "outcome": "The top is a saddle that was converged on DFT's forces, with a negative curvature along its mode. DFT relaxations from its two sides gave the structures before and after it. Those could stop at 0.05 eV/Å, so either may be a shelf and no true minimum.", "top_above_the_reactants_eV": {"rev-vdW-DF2": 0.85, "r²SCAN+rVV10": 0.9, "optB88-vdW": 0.93, "RPBE": 1.28, "range": "0.43 eV, 43% of their mean size (0.08 eV without RPBE)"}, "reaction_energy_eV": {"rev-vdW-DF2": -0.57, "r²SCAN+rVV10": -0.65, "optB88-vdW": -0.55, "RPBE": -0.32, "range": "0.33 eV, 63% of their mean size (0.10 eV without RPBE)", "signs": "agree"}, "rates": {"about": "By transition-state theory, at kT/h over the highest in free energy of the top and the two sides, with no tunnelling, diffusion or count of equivalent paths. Where two fragments meet, a constant is per site, and is to be multiplied by both coverages. The adsorbate's atoms vibrate harmonically on a rigid slab, with imaginary modes and those under 50 cm⁻¹ raised to that, which understates the entropy of what is loosely bound.", "°C": [200, 300, 400], "forward": {"rev-vdW-DF2_zero_point_change_to_the_top_eV": -0.2, "rev-vdW-DF2_prefactor_over_the_top_at_300_°C_per_s": "5.3e+12", "log10_rate_constant_per_s": {"rev-vdW-DF2": [5.6, 6.9, 7.9], "r²SCAN+rVV10": [5.1, 6.5, 7.5], "optB88-vdW": [4.8, 6.2, 7.3], "RPBE": [1.1, 3.2, 4.6], "range": [4.5, 3.7, 3.3], "range_without_RPBE": [0.8, 0.7, 0.6]}}, "backward": {"rev-vdW-DF2_zero_point_change_to_the_top_eV": -0.04, "rev-vdW-DF2_prefactor_over_the_top_at_300_°C_per_s": "6.4e+12", "log10_rate_constant_per_s": {"rev-vdW-DF2": [-1.9, 0.7, 2.6], "r²SCAN+rVV10": [-3.3, -0.4, 1.6], "optB88-vdW": [-2.6, 0.2, 2.1], "RPBE": [-3.9, -0.9, 1.1], "range": [2.0, 1.6, 1.5], "range_without_RPBE": [1.4, 1.1, 1.0]}}}, "in_rev-vdW-DF2": {"apart": {"(CH3)3CNH*": "N to 2 Mo", "(CH3)3CN*": "N to 3 Mo", "H*": "H to 2 Mo"}, "along_the_path": {"before": {"eV_against_the_top_on_the_structures_mesh": -0.83, "parting_N14–H15_Å": 1.03, "bonded": "N to 2 Mo"}, "top": {"eV_against_the_top_on_the_structures_mesh": 0.0, "parting_N14–H15_Å": 1.36, "bonded": "N to 3 Mo; H to 1 Mo"}, "after": {"eV_against_the_top_on_the_structures_mesh": -0.95, "parting_N14–H15_Å": 2.4, "bonded": "N to 3 Mo; H to 3 Mo"}}, "at_the_top": {"bonds_to_the_slab_Å": {"N14–Mo(s)": [2.1, 2.13, 2.35], "H15–Mo(s)": [1.86]}, "own_bonds_Å": {"C1–C5": 1.53, "C5–C6": 1.53, "C5–C10": 1.53, "C5–N14": 1.51}, "bader_charge_e": -0.85, "bader_charges_e": {"C1": 0.01, "C5": 0.32, "C6": 0.01, "C10": 0.01, "N14": -1.13}, "work_function_eV": {"clean": 4.45, "with_it": 3.94}, "d_band_centre_of_the_bonded_atoms_when_clean_eV": -0.18, "largest_move_of_a_slab_atom_Å": 0.16, "wavenumbers_cm-1": "1160i 50 67 76 171 217 233 237 282 295 363 370 466 478 557 583 756 849 896 897 920 998 1007 1143 1198 1204 1339 1341 1369 1398 1404 1410 1429 1434 1437 1654 2885 2891 2898 2956 2964 2965 2997 2998 3005", "structure_Å": "C1 0.00 0.00 2.55; H2 -1.05 0.20 2.28; H3 0.16 0.26 3.61; H4 0.63 0.68 1.94; C5 0.36 -1.47 2.30; C6 -0.54 -2.38 3.14; H7 -0.29 -3.44 2.98; H8 -1.60 -2.23 2.88; H9 -0.42 -2.15 4.21; C10 1.83 -1.72 2.65; H11 2.02 -1.49 3.71; H12 2.12 -2.76 2.45; H13 2.50 -1.07 2.04; N14 0.11 -1.84 0.86; H15 1.02 -0.95 0.36; Mo(s) 0.35 -1.13 -1.37; Mo(s) -1.83 -1.91 0.05; Mo(s) 0.38 -3.77 0.00"}}, "run_times": ["a search for a fragment's poses with the learned potential PET-MAD (81 atoms): 513 s on 16 vCPUs (AMD EPYC).", "a search for a step's saddles with the learned potential PET-MAD (81 atoms): 597 s on 16 vCPUs (AMD EPYC).", "rev-vdW-DF2 search for a saddle and its ends in our DFT code, with the learned potential PET-MAD choosing the steps, 2 runs (81 atoms): 602 to 863 s each on 16 vCPUs (AMD EPYC).", "rev-vdW-DF2 relaxation of a slab in our DFT code (66 atoms): 29 s on 16 vCPUs (AMD EPYC).", "rev-vdW-DF2 single point on a slab in our DFT code, with a search for lower electronic states, 3 runs (66 to 81 atoms): 27 to 1,225 s each on 16 vCPUs (AMD EPYC, Intel Xeon).", "r²SCAN+rVV10 single point on a slab in our DFT code, with a search for lower electronic states, 2 runs (66 to 81 atoms): 185 to 240 s each on 16 vCPUs (AMD EPYC).", "optB88-vdW single point on a slab in our DFT code, with a search for lower electronic states, 2 runs (66 to 81 atoms): 40 to 78 s each on 16 vCPUs (AMD EPYC).", "RPBE single point on a slab in our DFT code, with a search for lower electronic states, 2 runs (66 to 81 atoms): 35 to 62 s each on 16 vCPUs (AMD EPYC).", "searches for saddles and their ends with a learned potential, and not DFT (81 atoms): 19 s on one shared H100.", "rev-vdW-DF2 force constants of an adsorbate by finite differences in our DFT code, 3 runs (81 atoms): 511 to 907 s each on 16 vCPUs (AMD EPYC, Intel Xeon)."]}